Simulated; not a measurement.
{"formula": "TaMn2", "space_group": "P6_3/mmc", "property": "phonon-limited electrical resistivity", "method": {"name": "An attempt at harmonic phonons and their coupling to each spin's electrons by linear response in PBEsol, without spin–orbit coupling, and then at the Boltzmann equation with the spins held as they came out, whose result our own script scales to the converged plasma energies", "program": "dft"}, "notes": ["Its metals are perfectly ordered here, and a real alloy of them may not be. The resistivity is the ordered model's. Scattering by disorder is left out, and can far outweigh the phonons', so the disordered alloy's may be many times higher.", "Magnons and disorder of the spins are left out. They add to the resistivity and mix the two spins' currents, the more so the nearer the ordering temperature is, which isn't calculated here. Spin–orbit coupling, which mixes the spins, is left out too, and may matter with Ta.", "These numbers are for spins that are held in order, which can itself make directions differ. If the real crystal orders only below 300 K, or not at all, then at 300 K its current isn't polarised, and any disordered moments may scatter more than the phonons do.", "It's in PBEsol since we don't run r²SCAN's linear response on magnets.", "The remaining notes are on the crystal's structure and ground state.", "A non-collinear magnetic order, of which none was calculated, may be lower.", "r²SCAN can give a metal moments that are too large, or that the real one lacks, and can choose the wrong order."], "caution": "Some of these results are doubtful; see the notes after them.", "values": {"resistivity_300K_microohm_cm": null}, "structure": {"cell": {"a": 4.972, "c": 7.988}, "sites": [["Ta", "4f", "1/3", "2/3", 0.0683], ["Mn", "2a", 0, 0, 0], ["Mn", "6h", 0.8284, 0.6568, 0.25]], "relaxed_in": "r²SCAN", "starting_structure": "a calculated one from the Materials Project"}, "ground_state": {"method": "r²SCAN", "program": "dft", "energy_above_hull_meV_per_atom": 0, "magnetic_order": "antiferromagnetic"}, "notes_on_the_results": {"notes": ["No value is given. PBEsol loses or turns 94% of its moments, so the response would be of another state than the ground state's. Either state may be the real one.", "Its moments change by 26% with the smearing and k-points of the linear response, so they are too fragile for it. The run's numbers follow all the same. They may be far off.", "The DFT code relaxed the crystal again in PBEsol, starting from the ground state's magnetic order, where its volume is 10.8% smaller and its cell's proportions change by 2%. The moments within its atoms' spheres are 83% below the ground state's. Linear response gave its harmonic phonons and their coupling to each spin's electrons, on a mesh that stands for a supercell 11 Å wide.", "With the spins held as they came out, the Boltzmann equation gives a perfect crystal 194 μΩ cm from phonons at 300 K, as the inverse of its mean conductivity. Its principal values are 179, 198 and 207. The mean free path, weighted by the current, is 0.774 nm. That is so short that a real crystal's resistivity would begin to saturate.", "Carriers, in PBEsol: those of each spin have a plasma energy of 1.74 eV and 0.65 states per eV per atom, with λ = 0.95 and λ_tr = 0.97. λ_tr counts each collision by how much it turns the current.", "The two spins conduct alike along every direction, so the current isn't polarised.", "By Drude's formula, the resistivity is scaled from the plasma energies on the Fermi surface's mesh to the converged ones. On half as many points along each axis of that mesh, it differs by up to 3%. For any spin that carries much of the current, the full mesh's density of states is within 3% of the converged one. The phonons' own mesh wasn't refined. At q = (0, 0, 0.5), q = (0, 0.25, 0), q = (0, 0.25, 0.5), q = (0.5, 0, 0), q = (0.5, 0, 0.5) and q = (0.5, −0.25, 0.5) in the reciprocal axes of the cell that is given, where a distortion would double the magnetic cell, the phonons are merely interpolated, so an instability there could be missed.", "The remaining notes are on the crystal's structure and ground state.", "In its magnetic order, a distortion strains the crystal by up to 1.1% and shifts atoms by up to 0.06 Å, which is averaged out in the structure that is given."], "on_the_method": {"known_error": "It leaves out magnons and disorder of the spins, and in our tests it gave 0.24 to 0.79 times the measured resistivities of seven magnets that are ordered at 300 K, and Fe's current a polarisation of 21%, against 77% measured in a film (arXiv:2412.20531). Those runs had passed the checks that this one failed."}}, "run_times": {"this_property": ["PBEsol single point, 2 runs (24 atoms, spin-polarised): 24 s (45 k-points) and 1.9 min (300 k-points) on 4 vCPUs (Intel Xeon).", "PBEsol relaxation (24 atoms, 128 k-points, spin-polarised, 8 steps): 2.9 min on 4 vCPUs (Intel Xeon Platinum 8488C).", "PBEsol DFPT electron–phonon coupling with its ground state and Boltzmann resistivity (24 atoms, 108 k-points, 4-point q-mesh, 2,048-point fine k- and q-mesh, spin-polarised): 4.4 h on 60 vCPUs (AMD EPYC).", "Together these used 265 vCPU-hours."]}}